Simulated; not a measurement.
{"formula": "SrCu2(BO3)2", "space_group": "I-42m", "property": "band gap", "method": {"name": "HSE06, without phonons or spin–orbit coupling", "program": "dft", "known_error": "In our tests on nine magnetic oxides of copper, HSE06's gap was always wider than the measured one, by 1.4 eV on average."}, "notes": ["Whether the gap is direct is judged in the zone of the magnetic cell, which is twice as large as the crystal's primitive cell and folds its bands.", "Excitations within a partly filled d shell can absorb light far below this gap.", "The remaining notes are on the crystal's structure and ground state.", "A non-collinear magnetic order, of which none was calculated, may be lower.", "r²SCAN can choose the wrong magnetic order, or give one to a crystal that really has none."], "values": {"band_gap_eV": 3.86, "gap_type": "direct", "least_direct_gap_eV": 3.86, "sizes_of_the_largest_moments_within_atomic_spheres_μB": {"Cu": 0.73}}, "structure": {"cell": {"a": 8.999, "c": 6.68}, "sites": [["Sr", "4c", 0, 0.5, 0], ["Cu", "8i", 0.1148, 0.1148, 0.2232], ["B", "8i", 0.2042, 0.2042, 0.7582], ["O", "8i", 0.0982, 0.0982, 0.7872], ["O", "16j", 0.1462, 0.328, 0.2447]], "relaxed_in": "r²SCAN", "starting_structure": "a calculated one from the Materials Project"}, "ground_state": {"method": "r²SCAN", "program": "dft", "energy_above_hull_meV_per_atom": 35, "band_gap_eV": 1.51, "magnetic_order": "antiferromagnetic"}, "notes_on_the_results": {"notes": ["The remaining notes are on the crystal's structure and ground state.", "The crystal's relaxation began in space group I4cm with 22 atoms in the primitive cell, and didn't keep that symmetry."]}, "run_times": {"this_property": ["HSE06 single point with band energies (44 atoms, 16 k-points, bands at 5 k-points, spin-polarised): 2.1 min on 32 vCPUs (AMD EPYC)."]}}